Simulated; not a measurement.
{"material": "amorphous SiO₂/largely crystalline HfO₂ with an oxide layer of 75% Ti and 25% Bi", "family": "dipole layers between amorphous silica and largely crystalline hafnia", "design": {"dopant": "Ti", "codopant": "Bi", "share": 25}, "added_cations_1e14_per_cm2": {"Bi": 1.81, "Ti": 5.44}, "method": "Learned potentials made this structure. NEP89 quenched the two films, and PET-MAD relaxed them, and then, with every mass set to 25 u, melted the middle of the stack at 5000 K, held it at 3200 K for 4.5 ps, cooled it to 1400 K in 9 ps and then to 100 K, and relaxed it. r²SCAN at 500 eV (PAW, Γ point, dipole correction) then relaxed it for up to 12 steps, towards 0.12 eV/Å. Atoms tagged 0 stayed where the potentials put them, and those tagged 2 moved as one body. The undoped stacks' and crystalline oxides' values were calculated beforehand in the DFT code, with the same PAW files. A threshold shift is the vacuum step of a blank, which is the same stack with a layer of HfO₂, less this stack's.", "check_against_measurements": "This method missed its check: for six elements, differences between mean shifts were 0.32 V off, where 0.25 was allowed and predicting no change gives 0.44. That supports a large change's direction, and not its size. The other quantities are unchecked. No measured shift was compared for Bi. Measured with Ti alone, in other stacks: about +0.25 V for 1 nm of its oxide (Maeng et al., Applied Physics Letters 96, 082905, 2010).", "limits": "There is no silicon channel, gate metal or fixed charge, and the layer was put at the interface by hand. The potentials have no explicit long-range electrostatics. PET-MAD's energies favour large dipoles more than r²SCAN's do, so it probably exaggerates differences between layers. The slab's free faces can set its gap. The melt's height is fixed by an assumed volume for each oxide, which the added thickness mostly repeats.", "note": "This is one small glass. Its step scatters from glass to glass by 0.6 to 1.2 V, depending on the layer, so only the mean of many is a prediction. A state's shares are as the DFT code divides it among the atoms, and another division would give other shares.", "zero_of_the_shifts": "The blank only adds HfO₂ to HfO₂, which should shift nothing, yet its vacuum step lies 0.26 ± 0.05 V from that of the stack with no layer, for an unknown cause. So the zero of these shifts is unsure by about that much, and those from the blank were mostly more negative than the measured ones.", "threshold_shift_of_all_cells_V": {"mean": -0.28, "standard_error": 0.057, "cells": 126, "mean_from_the_stack_with_no_layer": -0.018}, "r2SCAN": {"vacuum_step_hafnia_less_silica_eV": -0.252, "slab_gap_eV": 2.535, "highest_filled_state_shares": {"O": 0.95, "Si": 0.0, "Hf": 0.05, "Ti": 0.0, "Bi": 0.0}, "lowest_empty_state_shares": {"O": 0.3, "Si": 0.01, "Hf": 0.03, "Ti": 0.45, "Bi": 0.2}, "threshold_shift_V": -1.336, "largest_force_left_eV_per_angstrom": 0.066, "dopants": {"Bi": {"effective_coordination_number": 3.17, "oxygen_bond_angstrom": 2.157, "share_of_its_oxygens_on_Si": 0.2, "share_of_its_oxygens_on_Hf": 0.2}, "Ti": {"effective_coordination_number": 4.25, "oxygen_bond_angstrom": 1.851, "share_of_its_oxygens_on_Si": 0.3, "share_of_its_oxygens_on_Hf": 0.52}}, "Si_O_Si_bridges": 43, "oxygens_on_one_Si": 10, "O_O_bonds": 0}, "structure_from_the_learned_potentials": {"cell_angstrom": [10.5, 10.5, 29.0], "elements": "O Si O O Si O O O O O O O Si Si O O Si Si O O Si O O O O O O Si Si O Si Si O Si Si Si O Si O O O Si Si O O O O O Si Si O O Si Si O O O O O O Si O O O O Si O O O O Si O O O O Hf O O Hf O O O O O O O Hf O O O O O O Hf O O O O Hf O O O Hf Hf O O Hf Hf O O O O O O O O Hf O Hf O Hf Hf O Hf O Hf O Hf O Hf Hf O Hf O O Hf O Hf Hf O O Hf O Hf O Ti Bi Bi Ti O O O Ti O O Ti O O O O Ti O O O O Ti O", "tags": "11101010001001110000010010011111101100010101111100010010000101001011001012222211221111222121212211221211112221111112122212222121211121212221121111111111111111111111111", "positions_angstrom": [[2.744, 5.58, 10.355], [3.156, 7.507, 14.273], [10.262, 1.809, 10.854], [10.174, 3.996, 5.307], [6.578, 1.494, 13.109], [6.128, 1.006, 5.784], [5.535, 1.387, 10.21], [4.032, 7.667, 8.408], [0.287, 7.834, 7.622], [8.171, 8.088, 7.972], [6.032, 0.116, 12.405], [9.475, 1.37, 5.698], [5.433, 10.312, 6.679], [3.166, 4.186, 9.63], [9.955, 8.597, 9.934], [8.884, 10.24, 11.653], [9.619, 8.668, 8.372], [2.504, 10.096, 6.94], [2.319, 4.42, 5.685], [2.261, 8.677, 6.138], [0.765, 8.012, 6.078], [6.995, 6.894, 10.087], [1.303, 0.606, 6.567], [10.314, 9.224, 5.467], [9.07, 5.176, 17.734], [5.412, 8.695, 6.361], [7.575, 3.194, 5.608], [3.202, 6.8, 11.32], [4.929, 0.261, 11.201], [4.58, 3.72, 10.273], [6.379, 6.466, 11.529], [8.773, 1.25, 11.113], [10.147, 4.25, 9.914], [4.936, 7.294, 7.104], [5.011, 3.902, 11.825], [0.516, 3.246, 10.806], [6.409, 2.52, 7.911], [6.594, 1.3, 8.972], [6.242, 6.45, 7.551], [1.984, 3.138, 10.096], [8.523, 5.543, 8.53], [10.029, 9.113, 11.452], [10.264, 0.127, 6.351], [8.033, 1.289, 9.672], [0.379, 3.806, 12.307], [3.545, 0.637, 11.984], [4.812, 6.902, 11.457], [7.285, 7.028, 12.722], [9.132, 2.937, 6.015], [0.816, 5.0, 5.939], [6.099, 10.469, 8.162], [2.574, 8.073, 10.524], [6.217, 2.586, 6.286], [9.75, 4.507, 8.404], [2.626, 7.025, 12.814], [9.269, 3.171, 7.619], [0.504, 5.069, 7.537], [4.152, 6.164, 6.227], [0.719, 6.55, 5.374], [4.652, 9.492, 10.257], [3.755, 4.588, 6.458], [3.655, 4.246, 12.615], [2.544, 9.824, 8.532], [3.454, 4.271, 8.022], [0.938, 9.786, 11.881], [7.463, 6.754, 8.544], [5.386, 2.597, 12.805], [7.921, 1.985, 12.31], [3.888, 0.28, 6.538], [4.923, 3.544, 5.959], [3.452, 8.803, 9.404], [9.679, 10.195, 7.814], [7.026, 1.475, 17.99], [2.794, 2.353, 21.673], [0.069, 2.344, 21.868], [4.199, 7.594, 22.164], [2.827, 0.596, 23.624], [8.078, 0.596, 23.625], [2.576, 6.94, 18.655], [9.188, 0.687, 19.966], [0.062, 5.841, 21.872], [8.072, 4.095, 23.639], [9.626, 2.356, 17.945], [6.829, 3.953, 19.604], [6.51, 6.222, 18.4], [1.624, 4.04, 17.097], [9.446, 4.091, 22.164], [2.823, 4.093, 23.634], [0.388, 0.59, 23.683], [4.454, 2.757, 17.884], [2.786, 5.839, 21.676], [4.075, 4.096, 19.985], [8.036, 5.839, 21.678], [8.034, 5.714, 19.54], [8.045, 2.355, 21.678], [0.069, 9.339, 21.865], [4.131, 3.879, 15.405], [3.974, 7.739, 19.904], [1.536, 2.344, 23.256], [8.075, 7.592, 23.629], [1.321, 5.632, 19.396], [5.634, 7.599, 23.693], [5.295, 4.572, 18.422], [0.462, 0.898, 18.382], [7.579, 6.261, 15.403], [9.319, 4.08, 20.035], [4.199, 4.095, 22.163], [6.787, 2.347, 23.26], [5.315, 9.344, 21.872], [1.217, 2.543, 19.439], [3.266, 8.714, 17.609], [2.705, 9.146, 14.455], [2.479, 0.937, 18.02], [4.953, 10.468, 17.154], [8.58, 9.211, 17.318], [0.384, 7.592, 23.688], [2.992, 10.343, 16.379], [5.638, 0.595, 23.686], [9.45, 7.59, 22.161], [5.632, 4.095, 23.692], [8.48, 9.296, 19.429], [4.204, 0.597, 22.16], [2.823, 7.592, 23.631], [6.782, 5.844, 23.264], [5.32, 2.348, 21.871], [5.648, 1.837, 16.546], [5.312, 5.847, 21.877], [0.33, 4.208, 18.559], [2.793, 9.343, 21.675], [3.213, 2.321, 19.499], [3.24, 2.786, 13.963], [9.018, 7.462, 19.946], [1.535, 9.34, 23.256], [0.962, 7.305, 17.412], [8.045, 9.342, 21.676], [8.112, 2.368, 19.38], [0.381, 4.091, 23.69], [9.456, 0.592, 22.158], [6.785, 9.344, 23.258], [4.227, 0.654, 20.03], [3.761, 5.734, 17.578], [1.531, 5.839, 23.26], [0.814, 10.358, 16.516], [4.666, 9.466, 19.046], [7.341, 8.851, 14.666], [8.714, 7.368, 13.859], [6.139, 7.728, 16.045], [8.611, 10.314, 15.426], [2.778, 4.899, 16.036], [9.72, 7.952, 12.487], [2.422, 6.558, 15.331], [6.726, 1.401, 14.718], [2.195, 10.374, 12.986], [6.554, 9.142, 19.155], [0.083, 9.469, 18.789], [0.01, 8.681, 16.982], [9.908, 5.951, 14.098], [3.929, 1.283, 15.258], [6.312, 4.848, 11.807], [1.698, 1.342, 13.764], [10.49, 4.299, 14.003], [6.582, 3.852, 16.735], [1.712, 3.985, 14.597], [9.131, 3.64, 15.112], [9.842, 8.516, 15.17], [8.108, 4.689, 16.197], [4.751, 7.462, 14.494]]}, "structure_after_r2SCAN": {"cell_angstrom": [10.5, 10.5, 29.0], "elements": "O Si O O Si O O O O O O O Si Si O O Si Si O O Si O O O O O O Si Si O Si Si O Si Si Si O Si O O O Si Si O O O O O Si Si O O Si Si O O O O O O Si O O O O Si O O O O Si O O O O Hf O O Hf O O O O O O O Hf O O O O O O Hf O O O O Hf O O O Hf Hf O O Hf Hf O O O O O O O O Hf O Hf O Hf Hf O Hf O Hf O Hf O Hf Hf O Hf O O Hf O Hf Hf O O Hf O Hf O Ti Bi Bi Ti O O O Ti O O Ti O O O O Ti O O O O Ti O", "tags": "11101010001001110000010010011111101100010101111100010010000101001011001012222211221111222121212211221211112221111112122212222121211121212221121111111111111111111111111", "positions_angstrom": [[2.739, 5.526, 10.353], [3.231, 7.443, 14.245], [10.293, 1.735, 10.759], [10.174, 3.996, 5.307], [6.654, 1.432, 13.078], [6.128, 1.006, 5.784], [5.536, 1.376, 10.207], [4.032, 7.667, 8.408], [0.287, 7.834, 7.622], [8.171, 8.088, 7.972], [6.083, 0.07, 12.363], [9.475, 1.37, 5.698], [5.433, 10.312, 6.679], [3.18, 4.144, 9.619], [9.987, 8.579, 9.922], [8.908, 10.196, 11.632], [9.619, 8.668, 8.372], [2.504, 10.096, 6.94], [2.319, 4.42, 5.685], [2.261, 8.677, 6.138], [0.765, 8.012, 6.078], [7.01, 6.898, 10.082], [1.303, 0.606, 6.567], [10.314, 9.224, 5.467], [9.191, 5.026, 17.624], [5.412, 8.695, 6.361], [7.575, 3.194, 5.608], [3.221, 6.751, 11.294], [4.947, 0.243, 11.2], [4.598, 3.68, 10.243], [6.397, 6.406, 11.504], [8.808, 1.199, 11.071], [10.161, 4.215, 9.907], [4.936, 7.294, 7.104], [5.055, 3.83, 11.793], [0.548, 3.17, 10.739], [6.409, 2.52, 7.911], [6.594, 1.3, 8.972], [6.242, 6.45, 7.551], [2.005, 3.07, 10.018], [8.523, 5.543, 8.53], [10.05, 9.063, 11.45], [10.264, 0.127, 6.351], [8.037, 1.253, 9.65], [0.479, 3.667, 12.258], [3.584, 0.642, 12.011], [4.831, 6.838, 11.41], [7.294, 6.934, 12.713], [9.132, 2.937, 6.015], [0.816, 5.0, 5.939], [6.099, 10.469, 8.162], [2.577, 8.03, 10.513], [6.217, 2.586, 6.286], [9.75, 4.507, 8.404], [2.679, 6.961, 12.796], [9.269, 3.171, 7.619], [0.504, 5.069, 7.537], [4.152, 6.164, 6.227], [0.719, 6.55, 5.374], [4.634, 9.481, 10.263], [3.755, 4.588, 6.458], [3.694, 4.146, 12.581], [2.544, 9.824, 8.532], [3.454, 4.271, 8.022], [0.951, 9.736, 11.91], [7.463, 6.754, 8.544], [5.473, 2.549, 12.793], [7.983, 1.948, 12.271], [3.888, 0.28, 6.538], [4.923, 3.544, 5.959], [3.441, 8.792, 9.405], [9.679, 10.195, 7.814], [7.14, 1.27, 17.964], [2.924, 2.214, 21.561], [0.199, 2.205, 21.756], [4.328, 7.455, 22.051], [2.957, 0.457, 23.512], [8.208, 0.457, 23.512], [2.675, 6.805, 18.644], [9.325, 0.543, 19.864], [0.192, 5.702, 21.76], [8.202, 3.956, 23.527], [9.726, 2.197, 17.846], [6.941, 3.819, 19.48], [6.633, 6.055, 18.226], [1.768, 3.847, 17.023], [9.575, 3.952, 22.051], [2.952, 3.954, 23.522], [0.518, 0.45, 23.571], [4.573, 2.586, 17.777], [2.916, 5.7, 21.564], [4.207, 3.944, 19.871], [8.166, 5.7, 21.566], [8.139, 5.573, 19.417], [8.175, 2.216, 21.566], [0.199, 9.2, 21.752], [4.2, 3.871, 15.333], [4.132, 7.574, 19.83], [1.666, 2.205, 23.144], [8.205, 7.453, 23.517], [1.45, 5.436, 19.315], [5.764, 7.46, 23.581], [5.398, 4.409, 18.294], [0.555, 0.75, 18.29], [7.648, 6.148, 15.348], [9.429, 3.944, 19.922], [4.328, 3.956, 22.051], [6.917, 2.208, 23.148], [5.445, 9.205, 21.759], [1.319, 2.396, 19.344], [3.32, 8.587, 17.582], [2.791, 9.078, 14.413], [2.581, 0.791, 17.951], [5.077, 10.251, 17.042], [8.689, 9.114, 17.229], [0.514, 7.453, 23.576], [3.096, 10.228, 16.328], [5.768, 0.456, 23.574], [9.58, 7.451, 22.048], [5.761, 3.956, 23.58], [8.572, 9.159, 19.343], [4.334, 0.458, 22.047], [2.953, 7.453, 23.518], [6.912, 5.705, 23.151], [5.45, 2.209, 21.758], [5.799, 1.64, 16.508], [5.442, 5.708, 21.765], [0.446, 4.05, 18.456], [2.923, 9.204, 21.563], [3.319, 2.18, 19.404], [3.311, 2.716, 13.96], [9.113, 7.322, 19.818], [1.665, 9.2, 23.143], [1.024, 7.091, 17.387], [8.175, 9.203, 21.564], [8.23, 2.23, 19.309], [0.511, 3.952, 23.577], [9.585, 0.452, 22.046], [6.915, 9.205, 23.145], [4.364, 0.522, 19.92], [3.845, 5.618, 17.533], [1.661, 5.7, 23.148], [0.912, 10.212, 16.436], [4.776, 9.311, 18.976], [7.466, 8.745, 14.624], [8.747, 7.25, 13.832], [6.237, 7.652, 16.023], [8.809, 10.174, 15.35], [2.843, 4.846, 15.992], [9.723, 7.88, 12.446], [2.472, 6.517, 15.303], [6.842, 1.283, 14.672], [2.238, 10.322, 12.993], [6.66, 8.942, 19.037], [0.203, 9.302, 18.703], [0.14, 8.499, 16.938], [9.95, 5.825, 14.016], [4.026, 1.214, 15.246], [6.35, 4.784, 11.74], [1.739, 1.256, 13.814], [10.561, 4.185, 13.944], [6.698, 3.658, 16.632], [1.776, 3.932, 14.544], [9.23, 3.501, 15.05], [9.957, 8.334, 15.122], [8.194, 4.563, 16.112], [4.823, 7.396, 14.472]]}, "run_times": ["melt and quench of 2 cells with the learned potential PET-MAD, 64 runs (167 atoms): 2,158 to 6,281 s each on 4 vCPUs (AMD EPYC, Intel Xeon).", "r²SCAN relaxation, 128 runs (167 atoms): 103 to 1,185 s each on 16 vCPUs (AMD EPYC, Intel Xeon).", "HSE06 single point, 4 runs (167 atoms): 488 to 725 s each on 16 vCPUs (AMD EPYC, Intel Xeon)."]}